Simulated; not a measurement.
{"formula": "Tl3Ca2HgF9", "space_group": "P-3m1", "property": "electric field gradients and quadrupole couplings", "method": {"name": "r²SCAN", "program": "dft", "known_error": "These runs use's own PAW data, which differ from the ground state's."}, "notes": ["The gradients are for atoms at rest. Vzz is the tensor's principal value of largest size. A coupling is the size of eQVzz/h, for the isotope's tabulated quadrupole moment Q (Stone, IAEA, INDC(NDS)-0833, 2021). A site's number counts its element's sites in the structure's order.", "Spin–orbit coupling is left out, which can move the gradients at and beside Tl and Hg. In our tests it moved some heavy elements' by next to nothing, and Bi's in Bi₂Se₃ by over half.", "We haven't compared a gradient at Tl1, Tl2 and Hg with measurement, so the known error doesn't cover it.", "The remaining notes are on the crystal's structure and ground state.", "Without spin–orbit coupling, the gap in r²SCAN of a halide of Tl or Pb is typically about 10% too narrow.", "With spin–orbit coupling a gap in r²SCAN is usually too narrow, so it needn't be nearer the real one than the gap without."], "structure": {"cell": {"a": 6.331, "c": 7.741}, "sites": [["Tl", "1a", 0, 0, 0], ["Tl", "2d", "1/3", "2/3", 0.3597], ["Ca", "2d", "1/3", "2/3", 0.8417], ["Hg", "1b", 0, 0, 0.5], ["F", "3e", 0.5, 0, 0], ["F", "6i", 0.1727, 0.8273, 0.6643]], "relaxed_in": "r²SCAN", "starting_structure": "a calculated one from the Alexandria database"}, "values": {"sites": {"Tl1": {"Vzz_1e21_V_per_m2": 1.58, "asymmetry": 0.0}, "Tl2": {"Vzz_1e21_V_per_m2": -2.27, "asymmetry": 0.0}, "Ca": {"Vzz_1e21_V_per_m2": -0.26, "asymmetry": 0.0, "isotope": "43Ca", "quadrupole_coupling_size_MHz": 0.252, "highest_NQR_line_MHz": 0.054}, "Hg": {"Vzz_1e21_V_per_m2": 3.28, "asymmetry": 0.0, "Vzz_axis": "along c", "isotope": "201Hg", "quadrupole_coupling_size_MHz": 30.7, "highest_NQR_line_MHz": 15.3}, "F1": {"Vzz_1e21_V_per_m2": 0.75, "asymmetry": 0.21}, "F2": {"Vzz_1e21_V_per_m2": 4.95, "asymmetry": 0.16}}}, "ground_state": {"method": "r²SCAN", "program": "dft", "energy_above_hull_meV_per_atom": 54, "magnetic_order": "none"}, "run_times": {"this_property": ["r²SCAN single point with electric field gradients (15 atoms, 144 k-points): 26 s on 4 vCPUs (Intel Xeon)."]}}